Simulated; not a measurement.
{"formula": "MgSiP2", "space_group": "I-42d", "property": "relaxed structure and ground state", "method": {"name": "BEEF-vdW", "program": "VASP 6.6.1", "in_general": "The crystal is relaxed with density functional theory in VASP, a plane-wave PAW code, using BEEF-vdW, a nonlocal van der Waals functional that was trained on molecules, solids and surfaces, with spin. DFT starts from a learned potential's guess (PET-MAD or PET-OMat) where that lies near the starting structure, and from the starting structure too where the guess goes far. A few collinear magnetic orders are tried wherever a moment survives, and the relaxation keeps the starting symmetry unless such an order lowers it. All this is at 0 K, for perfectly ordered crystals, without zero-point energy, spin–orbit coupling or a Hubbard U. VASP gives the energies, forces and stresses, and our own optimiser moves the atoms and the cell, with the stress corrected for the finite cutoff."}, "values": {"volume_Å3_per_atom": 21.17, "density_g_per_cm3": 2.24, "formation_energy_eV_per_atom": -0.463, "band_gap_eV": 1.61, "least_direct_gap_eV": 1.61, "magnetic_order": "none"}, "structure": {"cell": {"a": 5.736, "c": 10.296}, "sites": [["Mg", "4a", 0, 0, 0], ["Si", "4b", 0, 0, 0.5], ["P", "8d", 0.2922, 0.25, 0.125]], "relaxed_in": "BEEF-vdW", "starting_structure": "a calculated one from the Open Quantum Materials Database", "before_relaxation": {"space_group": "I-42d", "cell": {"a": 5.737, "c": 10.253}, "sites": [["Mg", "4a", 0, 0, 0], ["Si", "4b", 0, 0, 0.5], ["P", "8d", 0.2911, 0.25, 0.125]]}}, "notes_on_the_results": {"notes": ["Relaxed MgSiP₂: space group I-42d, 8 atoms in the primitive cell, 21.17 Å³ per atom, 2.24 g/cm³", "Neighbours: Mg has 4 P at 2.55 Å [MgP₄ tetrahedron, angles 105 to 119°]. Si has 4 P at 2.27 Å [SiP₄ tetrahedron]. P has 2 Si at 2.27 Å (117° apart) and 2 Mg at 2.55 Å. The shortest Mg–Mg distance is 3.85 Å, Mg–Si 3.85 Å and Si–Si 3.85 Å.", "Formation energy: −0.463 eV per atom, from hcp Mg (space group P6_3/mmc), Si (space group Fd-3m) and black P (space group Cmce; measured enthalpies start from red P or else from white P, which lies higher).", "Magnetism: no moments survive from a start with parallel spins.", "Band gap (BEEF-vdW): 1.61 eV, direct, at Γ."]}, "run_times": {"this_calculation": ["VASP, BEEF-vdW single point, 2 runs (8 atoms): 22 s (32 k-points, spin-polarised, light settings) and 37 s (147 k-points) on 16 vCPUs (AMD EPYC).", "The learned potential PET-OMat, finite-difference Hessian to precondition DFT's relaxation (8 atoms): 12 s on 4 vCPUs (AMD EPYC).", "VASP, BEEF-vdW relaxation (8 atoms, 32 k-points, 3 steps): 70 s on 16 vCPUs (AMD EPYC).", "VASP, BEEF-vdW single point with band energies (8 atoms, 75 k-points, bands at 41 k-points): 47 s on 16 vCPUs (AMD EPYC).", "Together these used 48 vCPU-minutes."]}}